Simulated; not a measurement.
{"formula": "Mg3Pt5", "space_group": "Pbam", "property": "optical response and colour of a metal", "method": {"name": "r²SCAN", "program": "dft", "known_error": "In our tests on 21 metals, its reflectance near 633 nm missed the measured one by 4 percentage points in the median, but by 19 to 28 in copper, TiN and AuAl₂, and in an earlier test by 38 in VN."}, "notes": ["The spectrum is that of independent particles, without local fields or spin–orbit coupling. The free electrons' damping isn't calculated, but taken as 0.1 eV. The transitions between bands are smeared by 0.1 eV, and their lifetimes, which would smooth peaks and dips, are left out.", "A reflectance is a flat surface's at normal incidence, and the colour is that of its mirror reflection in daylight. They and ε are means over polarisations. The film is free-standing and has that mean ε, and the sunlight is AM1.5G. The sphere is far smaller than the wavelength, and a value for a range is a mean over photon energy.", "The lowest plasmon is taken as the first energy at which ε₁ rises through zero with an ε₂ under 2, or under 5 if that zero is sharp."], "caution": "The crystal's structure or ground state is in some doubt; see the notes after the results.", "values": {"unscreened_plasma_energy_of_free_electrons_eV": 4.15, "least_unscreened_plasma_energy_over_polarisations_eV": 3.96, "polarisation_of_plasmon_and_onset": "along a", "lowest_plasmon_eV": null, "interband_onset_eV": null, "reflectance_percent": {"450 nm": 60, "550 nm": 64, "633 nm": 64, "650 nm": 65}, "permittivity_at_633_nm": {"ε1": -9.0, "ε2": 23}, "interband_ε2": {"0.5 eV": 93, "0.75 eV": 63, "1 eV": 44, "1.25 eV": 39, "1.5 eV": 33, "2 eV": 22, "3 eV": 11, "5 eV": 5.9}, "plasmonic_quality_−ε1/ε2_at_633_nm": 0.39, "colour_CIELAB": {"L*": 84, "a*": -1, "b*": 3, "C*": 3}, "sunlight_absorbed_by_an_opaque_piece_percent": 33, "daylight_through_a_10_nm_film_percent": 21, "width_of_hyperbolic_range_eV": 0.0, "absorption_of_a_small_sphere_in_water_um2_per_um3": {"400 to 700 nm": 16, "700 to 1350 nm": 3.8}, "mean_interband_ε2_from_800_to_2500_nm": 50}, "structure": {"cell": {"a": 5.512, "b": 11.081, "c": 4.022}, "sites": [["Mg", "2a", 0, 0, 0], ["Mg", "4h", 0.2183, 0.365, 0.5], ["Pt", "2c", 0, 0.5, 0], ["Pt", "4g", 0.0237, 0.7534, 0], ["Pt", "4h", 0.2273, 0.1167, 0.5]], "relaxed_in": "r²SCAN", "starting_structure": "a guess, made by putting other elements into another crystal's structure, and relaxing or resizing it with learned potentials"}, "ground_state": {"method": "r²SCAN", "program": "dft", "energy_above_hull_meV_per_atom": 16, "magnetic_order": "none"}, "notes_on_the_results": {"notes": ["The free electrons' plasma energy is 4.15 eV (4.4 along a, 4.1 along b and 4.0 along c). The plasmon is given for light polarised along a, where the crystal conducts best. That polarisation's ε₁ first rises through zero at 8.30 eV, but with an ε₂ of 3.1 that is too damped to count as a plasmon. With such a loss a zero counts only if its width is under a fifth of its energy, and this one's width is more than that energy. That polarisation has no plasmon up to 24 eV.", "For light polarised along a, the ε₂ of the transitions between bands is already over 1 at 0.3 eV, the lowest energy that is looked at, so no onset is given.", "At 633 nm, depending on the polarisation, it reflects 64% along a, 63% along b and 66% along c, a contrast of 3 points.", "The absorption of a small sphere of it in water has no strong, clear peak between 0.5 and 5 eV, but rises to 75 μm² per μm³ by 5 eV. The sphere's plasmon needs ε₁ near −3.5 and a small ε₂.", "From 7.82 eV to 8 eV, the highest that is looked at, ε₁ is negative for one polarisation and positive for another. But to count as hyperbolic it has to be larger in size than ε₂ in both, and no such range is 0.05 eV wide. Within that stretch it comes nearest at 7.99 eV, where ε is −0.16 + 3.2i along a, 0.16 + 3.2i along b and 0.01 + 2.9i along c.", "The remaining notes are on the crystal's structure and ground state.", "Another structure of this formula, one from Alexandria in space group Cmmm, lies 15 meV per atom below the crystal."]}, "run_times": {"this_property": ["r²SCAN single point with independent-particle optics (16 atoms, 240 k-points, 120-point k-mesh for the optics, 247 bands, k·p interpolation between the k-points): 4.1 min on 4 vCPUs (Intel Xeon)."]}}